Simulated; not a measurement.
{"material": "Cu(111) on TiO₂(101) (anatase structure)", "family": "metal films on oxides and halides", "design": {"metal": "Cu(111)", "substrate": "anatase(101)"}, "interface": "Cu(111) on TiO₂(101) (anatase structure)", "metal_structure": "fcc", "model": "A clean film on a clean face, at 0 K. It is strained to a common cell with at least six of its atoms to a layer, and never to a smaller one or a multiple of that, even where the two lattices match, so it usually meets the face at many different sites. The work of adhesion is the work to part them, or twice the metal's surface energy if that is less. The contact angle follows from it by the Young–Dupré equation.", "method": "r²SCAN+rVV10 with PAW at 450 eV, in the DFT code. The learned potential PET-MAD searched for the face's reconstruction and the film's placing, and DFT relaxed the lowest that it found, with the ceramic's lower half held and the film's outer layers rigid. There is no dipole correction. Each material's crystal and surface energy, and an insulator's band edges, were calculated once beforehand, and aren't among this design's timed runs.", "check_against_measurements": {"summary": "The work of adhesion was compared with published wetting, mostly read at second hand (Harding 1970, Ogino 1973, Li 1992, Gladkikh 2015, and others). Nearly all is of liquid drops, whose works were divided by 0.78, the median ratio of the liquids' measured tensions to the calculated surface energies. On 46 pairs, changes were 0.73 J/m² off, against 0.84 for predicting none, but changes of substrate alone were no better than predicting none, and Fe, Co and Ni on silica came out about 1 J/m² too low. So the least change is supported only for a change of metal. A single contact angle, fitted to all pairs, does better, at 0.60. Pairs that reacted in the laboratory were left out, though some are allowed here, such as Ti on MgO. The angle was not scored, and the height and the barrier are unchecked. Three pairs that were found later, on Y₂O₃ and BaTiO₃, were missed by 0.4 to 0.6 J/m², and leave those figures nearly as they are. Only 16 of the listed crystals were compared, so the rest are unchecked, as are films of Sb, Bi and compounds.", "properties": {"work of adhesion": {"bar": "missed, with an error in a change of 0.73 J/m² where at most 0.45 was allowed, and 73% of signs right where 80% were needed", "least_change_taken_as_resolved": "0.8 J/m²"}}, "failed": {"a work of adhesion's change between two substrates": "an error in a change of 0.68 J/m², against a bar of 0.45 and 0.60 for predicting no change"}}, "known_limit": "The work to part is the strained film's, while the metal's surface energy is the unstrained one. The contact angle, the cap on the work of adhesion and any interface energy therefore mix the two, and may be biased where the strain changes the film's area by over 5%, as it does in this cell. The size of that bias wasn't calculated.", "warnings": ["A barrier below about 1 eV may be no barrier at all, since r²SCAN's Fermi level stops near its own conduction edge, which lies up to 0.8 eV below HSE06's.", "There is no Hubbard U, and no spin unless the metal is a magnet, so electrons that pass to the oxide's cations are poorly described."], "work_of_adhesion_J_per_m2": 0.73, "work_to_part_J_per_m2": 0.73, "work_to_part_before_sides_relax_J_per_m2": 0.94, "work_to_part_by_PET_MAD_J_per_m2": 0.41, "given_back_as_sides_relax_J_per_m2": {"film": 0.04, "ceramic": 0.17}, "contact_angle_degrees": 127, "metal_surface_energy_J_per_m2": 1.85, "ceramic_surface_energy_mean_of_both_faces_J_per_m2": 0.91, "first_layer_above_highest_ceramic_atom_angstrom": 1.99, "first_layer_to_nearest_ceramic_atom": {"Cu–O": {"least_angstrom": 2.0, "mean_angstrom": 2.62, "film_atoms": 15, "film_atoms_near_the_least": 4, "near_means_within_angstrom": 0.35}, "Cu–Ti": {"least_angstrom": 2.96, "mean_angstrom": 3.35, "film_atoms": 15, "film_atoms_near_the_least": 6, "near_means_within_angstrom": 0.35}}, "in_the_top_angstrom_of_a_cell_of_the_bare_face": "2 O and 1 Ti", "area_angstrom2": 77.4, "film_principal_strains": [-0.0003, -0.06], "angle_as_laid_between_film_shortest_in_plane_bond_and_face_shortest_repeat_degrees": 0.0, "k_mesh": [4, 3, 1], "electron_barrier_with_HSE06_edges_eV": 0.21, "ceramic_HSE06_gap_on_its_mesh_eV": 3.67, "barrier_range_over_the_middle_atoms_eV": 0.19, "barrier_definition": "The bulk's HSE06 conduction edge, lined up on the electrostatic potential at the slab's middle atoms, less the slab's r²SCAN+rVV10 Fermi level. The range is the span of those atoms' line-ups. That span is between single sites of a thin, relaxed slab, and isn't the mean's error. In 173 test designs the innermost atoms alone moved the mean by at most about 0.25 eV.", "bulk_HSE06_and_r2SCAN_edges_seconds_on_16_CPUs": 140, "structure_relaxed_by_PET_MAD": {"cell_angstrom": [[2.611, 7.086, 0.0], [-10.922, 0.0, 0.0], [0.0, 0.0, 28.617]], "elements": ["O", "O", "O", "O", "Ti", "Ti", "Ti", "Ti", "O", "O", "O", "O", "O", "O", "O", "O", "Ti", "Ti", "Ti", "Ti", "O", "O", "O", "O", "O", "O", "O", "O", "Ti", "Ti", "Ti", "Ti", "O", "O", "O", "O", "O", "O", "O", "O", "Ti", "Ti", "Ti", "Ti", "O", "O", "O", "O", "O", "O", "O", "O", "Ti", "Ti", "Ti", "Ti", "O", "O", "O", "O", "O", "O", "O", "O", "Ti", "Ti", "Ti", "Ti", "O", "O", "O", "O", "Cu", "Cu", "Cu", "Cu", "Cu", "Cu", "Cu", "Cu", "Cu", "Cu", "Cu", "Cu", "Cu", "Cu", "Cu", "Cu", "Cu", "Cu", "Cu", "Cu", "Cu", "Cu", "Cu", "Cu", "Cu", "Cu", "Cu", "Cu", "Cu", "Cu", "Cu", "Cu", "Cu", "Cu", "Cu", "Cu", "Cu", "Cu", "Cu", "Cu", "Cu", "Cu", "Cu", "Cu", "Cu", "Cu", "Cu", "Cu", "Cu", "Cu", "Cu", "Cu", "Cu", "Cu", "Cu", "Cu", "Cu", "Cu", "Cu", "Cu"], "positions_angstrom": [[0.004, 2.01, 5.5], [-5.457, 2.01, 5.5], [1.309, 5.553, 5.5], [-4.152, 5.553, 5.5], [-1.506, 2.567, 6.312], [-6.967, 2.567, 6.312], [-0.201, 6.11, 6.312], [-5.662, 6.11, 6.312], [-2.648, 0.976, 6.119], [-8.109, 0.976, 6.119], [-1.343, 4.519, 6.119], [-6.804, 4.519, 6.119], [-3.347, 3.245, 6.902], [-8.807, 3.245, 6.902], [-2.041, 6.788, 6.902], [-7.502, 6.788, 6.902], [-4.346, 1.602, 6.95], [-9.806, 1.602, 6.95], [-3.04, 5.145, 6.95], [-8.501, 5.145, 6.95], [-0.663, 2.257, 7.853], [-6.124, 2.257, 7.853], [0.642, 5.8, 7.853], [-4.818, 5.8, 7.853], [-4.016, 1.48, 8.957], [-9.477, 1.48, 8.957], [-2.711, 5.023, 8.957], [-8.172, 5.023, 8.957], [-0.24, 2.1, 9.723], [-5.701, 2.1, 9.723], [1.066, 5.643, 9.723], [-4.395, 5.643, 9.723], [-1.241, 0.457, 9.87], [-6.702, 0.457, 9.87], [0.064, 4.0, 9.87], [-5.396, 4.0, 9.87], [-1.989, 2.748, 10.427], [-7.45, 2.744, 10.428], [-0.685, 6.287, 10.425], [-6.145, 6.289, 10.417], [-3.016, 1.111, 10.487], [-8.479, 1.11, 10.488], [-1.716, 4.657, 10.495], [-7.17, 4.655, 10.483], [-4.678, 1.716, 11.347], [-10.137, 1.716, 11.343], [-3.373, 5.267, 11.35], [-8.831, 5.273, 11.338], [-2.579, 0.952, 12.445], [-8.052, 0.938, 12.461], [-1.294, 4.505, 12.473], [-6.743, 4.507, 12.444], [-4.336, 1.594, 13.287], [-9.798, 1.604, 13.285], [-3.046, 5.133, 13.299], [-8.515, 5.137, 13.272], [-4.039, 3.498, 13.389], [-9.515, 3.504, 13.357], [-2.716, 7.034, 13.424], [-8.163, 7.034, 13.411], [-0.58, 2.222, 14.111], [-6.048, 2.232, 14.092], [0.705, 5.776, 14.086], [-4.764, 5.778, 14.088], [-1.683, 0.621, 13.965], [-7.152, 0.633, 13.984], [-0.4, 4.163, 13.996], [-5.862, 4.169, 13.966], [-3.238, 1.225, 14.816], [-8.688, 1.306, 14.844], [-1.984, 4.68, 14.869], [-7.452, 4.686, 14.815], [-2.781, 1.268, 16.768], [-1.879, 3.663, 16.767], [-4.261, 3.173, 16.938], [-6.587, 2.666, 16.94], [-8.958, 2.175, 16.694], [-0.418, 1.747, 16.895], [-0.996, 5.979, 16.911], [-3.382, 5.529, 16.88], [-5.716, 5.048, 16.96], [-8.068, 4.57, 16.72], [0.5, 4.086, 16.93], [-5.139, 0.776, 16.922], [-7.468, 0.3, 16.963], [-7.238, 6.931, 16.942], [1.343, 6.463, 16.924], [-1.359, 0.753, 18.967], [-0.498, 3.118, 18.971], [-2.832, 2.635, 18.894], [-5.201, 2.165, 19.004], [-7.572, 1.698, 18.986], [-9.918, 1.248, 18.952], [0.374, 5.469, 18.998], [-1.984, 4.993, 18.959], [-4.331, 4.532, 19.0], [-6.702, 4.054, 18.985], [-9.03, 3.573, 18.866], [-3.706, 0.288, 18.947], [-3.462, 6.885, 18.995], [-5.842, 6.424, 19.012], [-8.192, 5.918, 18.957], [0.018, 0.241, 21.061], [0.888, 2.603, 21.061], [-1.47, 2.131, 21.061], [-3.828, 1.658, 21.061], [-6.187, 1.186, 21.061], [-8.545, 0.714, 21.061], [1.758, 4.965, 21.061], [-0.6, 4.493, 21.061], [-2.958, 4.02, 21.061], [-5.317, 3.548, 21.061], [-7.675, 3.076, 21.061], [0.27, 6.855, 21.061], [-2.088, 6.382, 21.061], [-4.446, 5.91, 21.061], [-6.805, 5.437, 21.061], [-2.546, 1.186, 23.117], [-1.676, 3.548, 23.117], [-4.034, 3.076, 23.117], [-6.393, 2.603, 23.117], [-8.751, 2.131, 23.117], [-0.188, 1.658, 23.117], [-0.806, 5.91, 23.117], [-3.164, 5.437, 23.117], [-5.523, 4.965, 23.117], [-7.881, 4.493, 23.117], [0.682, 4.02, 23.117], [-4.905, 0.714, 23.117], [-7.263, 0.241, 23.117], [-7.011, 6.855, 23.117], [1.552, 6.382, 23.117]]}, "structure_relaxed_by_DFT": {"cell_angstrom": [[2.611, 7.086, 0.0], [-10.922, 0.0, 0.0], [0.0, 0.0, 28.617]], "elements": ["O", "O", "O", "O", "Ti", "Ti", "Ti", "Ti", "O", "O", "O", "O", "O", "O", "O", "O", "Ti", "Ti", "Ti", "Ti", "O", "O", "O", "O", "O", "O", "O", "O", "Ti", "Ti", "Ti", "Ti", "O", "O", "O", "O", "O", "O", "O", "O", "Ti", "Ti", "Ti", "Ti", "O", "O", "O", "O", "O", "O", "O", "O", "Ti", "Ti", "Ti", "Ti", "O", "O", "O", "O", "O", "O", "O", "O", "Ti", "Ti", "Ti", "Ti", "O", "O", "O", "O", "Cu", "Cu", "Cu", "Cu", "Cu", "Cu", "Cu", "Cu", "Cu", "Cu", "Cu", "Cu", "Cu", "Cu", "Cu", "Cu", "Cu", "Cu", "Cu", "Cu", "Cu", "Cu", "Cu", "Cu", "Cu", "Cu", "Cu", "Cu", "Cu", "Cu", "Cu", "Cu", "Cu", "Cu", "Cu", "Cu", "Cu", "Cu", "Cu", "Cu", "Cu", "Cu", "Cu", "Cu", "Cu", "Cu", "Cu", "Cu", "Cu", "Cu", "Cu", "Cu", "Cu", "Cu", "Cu", "Cu", "Cu", "Cu", "Cu", "Cu"], "positions_angstrom": [[0.004, 2.01, 5.5], [-5.457, 2.01, 5.5], [1.309, 5.553, 5.5], [-4.152, 5.553, 5.5], [-1.506, 2.567, 6.312], [-6.967, 2.567, 6.312], [-0.201, 6.11, 6.312], [-5.662, 6.11, 6.312], [-2.648, 0.976, 6.119], [-8.109, 0.976, 6.119], [-1.343, 4.519, 6.119], [-6.804, 4.519, 6.119], [-3.347, 3.245, 6.902], [-8.807, 3.245, 6.902], [-2.041, 6.788, 6.902], [-7.502, 6.788, 6.902], [-4.346, 1.602, 6.95], [-9.806, 1.602, 6.95], [-3.04, 5.145, 6.95], [-8.501, 5.145, 6.95], [-0.663, 2.257, 7.853], [-6.124, 2.257, 7.853], [0.642, 5.8, 7.853], [-4.818, 5.8, 7.853], [-4.016, 1.48, 8.957], [-9.477, 1.48, 8.957], [-2.711, 5.023, 8.957], [-8.172, 5.023, 8.957], [-0.24, 2.1, 9.723], [-5.701, 2.1, 9.723], [1.066, 5.643, 9.723], [-4.395, 5.643, 9.723], [-1.241, 0.457, 9.87], [-6.702, 0.457, 9.87], [0.064, 4.0, 9.87], [-5.396, 4.0, 9.87], [-1.992, 2.748, 10.428], [-7.453, 2.745, 10.426], [-0.688, 6.288, 10.423], [-6.148, 6.29, 10.417], [-3.012, 1.11, 10.508], [-8.474, 1.11, 10.509], [-1.709, 4.655, 10.514], [-7.166, 4.654, 10.503], [-4.686, 1.722, 11.341], [-10.143, 1.726, 11.339], [-3.379, 5.27, 11.344], [-8.839, 5.276, 11.334], [-2.598, 0.958, 12.453], [-8.068, 0.945, 12.466], [-1.3, 4.515, 12.476], [-6.758, 4.51, 12.449], [-4.345, 1.605, 13.274], [-9.805, 1.616, 13.274], [-3.05, 5.144, 13.28], [-8.518, 5.152, 13.264], [-4.059, 3.506, 13.396], [-9.535, 3.517, 13.371], [-2.74, 7.044, 13.427], [-8.191, 7.048, 13.408], [-0.596, 2.231, 14.119], [-6.064, 2.238, 14.099], [0.695, 5.787, 14.103], [-4.777, 5.782, 14.082], [-1.694, 0.63, 13.989], [-7.162, 0.633, 14.002], [-0.405, 4.172, 14.017], [-5.868, 4.172, 13.98], [-3.264, 1.232, 14.81], [-8.719, 1.293, 14.835], [-2.001, 4.701, 14.854], [-7.464, 4.713, 14.805], [-2.754, 1.258, 16.742], [-1.853, 3.654, 16.749], [-4.231, 3.17, 16.906], [-6.553, 2.66, 16.889], [-8.93, 2.178, 16.7], [-0.393, 1.74, 16.835], [-0.975, 5.972, 16.882], [-3.358, 5.525, 16.85], [-5.69, 5.042, 16.92], [-8.045, 4.561, 16.714], [0.516, 4.083, 16.917], [-5.11, 0.768, 16.897], [-7.439, 0.298, 16.932], [-7.208, 6.928, 16.893], [1.366, 6.456, 16.876], [-1.357, 0.756, 18.922], [-0.498, 3.112, 18.937], [-2.833, 2.637, 18.881], [-5.2, 2.166, 18.97], [-7.568, 1.702, 18.946], [-9.914, 1.242, 18.919], [0.379, 5.475, 18.965], [-1.977, 4.994, 18.931], [-4.328, 4.534, 18.969], [-6.699, 4.055, 18.944], [-9.032, 3.576, 18.874], [-3.704, 0.287, 18.922], [-3.459, 6.884, 18.968], [-5.838, 6.424, 18.972], [-8.185, 5.924, 18.92], [0.006, 0.246, 21.032], [0.876, 2.607, 21.032], [-1.483, 2.135, 21.032], [-3.841, 1.663, 21.032], [-6.199, 1.19, 21.032], [-8.558, 0.718, 21.032], [1.746, 4.969, 21.032], [-0.612, 4.497, 21.032], [-2.971, 4.025, 21.032], [-5.329, 3.552, 21.032], [-7.688, 3.08, 21.032], [0.258, 6.859, 21.032], [-2.101, 6.386, 21.032], [-4.459, 5.914, 21.032], [-6.817, 5.442, 21.032], [-2.559, 1.19, 23.088], [-1.689, 3.552, 23.088], [-4.047, 3.08, 23.088], [-6.405, 2.608, 23.088], [-8.764, 2.135, 23.088], [-0.2, 1.663, 23.088], [-0.818, 5.914, 23.088], [-3.177, 5.442, 23.088], [-5.535, 4.969, 23.088], [-7.894, 4.497, 23.088], [0.67, 4.025, 23.088], [-4.917, 0.718, 23.088], [-7.276, 0.246, 23.088], [-7.023, 6.859, 23.088], [1.54, 6.386, 23.088]]}, "run_times": ["search of a film's placings with PET-MAD (132 atoms): 75 s on 16 vCPUs (AMD EPYC).", "r²SCAN+rVV10 relaxation of a slab, 5 runs (60 to 132 atoms): 39 to 360 s each on 16 vCPUs (AMD EPYC, Intel Xeon).", "r²SCAN+rVV10 levels of a slab (132 atoms): 160 s on 16 vCPUs (AMD EPYC)."]}